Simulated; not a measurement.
{"formula": "NaCaMn3Si5O14(OH)", "space_group": "P-1", "property": "orbital make-up of the electronic states", "method": {"name": "r²SCAN+U (U = 1.7 eV on Mn), with Löwdin's projections of the states", "program": "our DFT code", "known_error": "In our tests on eleven compounds of Cr to Ni, VASP's U, which acts on other orbitals than our DFT code's, gave the d states 1 to 9 points more of the valence edge, in one made the lowest empty state another band's, and moved the d states' centre up by up to 0.4 eV and the anion's p down by up to 0.6 in the five where those were compared, while another choice of orbitals often changes a share by 10 to 60% of itself."}, "notes": ["Our DFT code projects the states on free atoms' orbitals, made orthogonal by Löwdin's method, and our own script averages over energy, so counts and shares are approximate.", "A shell's centre is the mean energy of the middle 80% of its filled states, over all its element's atoms, and its marks are the means around their 10% and 90% points. Its count includes its share of the bonds, so a formally empty shell has one too.", "Energies are from the valence-band top, and states are counted down to −12 eV. A shell may have gaps between its marks, so its centre is a mean and needn't be a level. Weight in a distant band can pull a mark far out, and the centre too.", "The U lowers the filled states of the shell that it acts on and raises the empty ones, so these figures depend on its size.", "The shares of the highest filled and the lowest empty state are means over any states that are degenerate with them. Those within 0.3 eV can differ, since a flatter band nearby can outweigh that state.", "The empty d shell of Ca is projected on for the shares, and not for the counts.", "The d shell of Ca is wide enough to take in part of the neighbours' states, so its weight in the filled states can be too high.", "The remaining notes are on the crystal's structure and ground state.", "In our tests on oxides of divalent Mn or Ni, the gap in r²SCAN with a U was mostly too narrow, by up to 1.8 eV.", "r²SCAN+U can choose the wrong magnetic order, or give one to a crystal that really has none."], "caution": "Some of these results are doubtful; see the notes after them.", "values": {"filled_shells": {"Mn 3d": {"electrons_per_atom": 5.2, "centre_eV": -2.2, "lower_mark_eV": -4.8, "upper_mark_eV": -0.3}, "H 1s": {"electrons_per_atom": 0.4, "centre_eV": -8.38, "lower_mark_eV": -10.0, "upper_mark_eV": -6.1}, "Si 3p": {"electrons_per_atom": 0.9, "centre_eV": -6.01, "lower_mark_eV": -8.6, "upper_mark_eV": -3.2}, "O 2p": {"electrons_per_atom": 5.2, "centre_eV": -4.29, "lower_mark_eV": -7.5, "upper_mark_eV": -2.1}}, "shares_within_0.3_eV_of_the_valence_band_top_percent": {"Mn 3d": 58, "O 2p": 36, "Si 3p": 1, "the rest": 4}, "shares_within_0.3_eV_of_the_conduction_band_bottom_percent": {"O 2p": 3, "Mn 3d": 2, "Si 3p": 2, "Ca 3d": 1, "H 1s": 1, "the rest": 92}, "shares_of_the_highest_filled_state_percent": {"Mn 3d": 58, "O 2p": 37, "Si 3p": 1, "the rest": 4}, "shares_of_the_lowest_empty_state_percent": {"Mn 3d": 1, "O 2p": 1, "Si 3p": 1, "Ca 3d": 1, "H 1s": 1, "the rest": 96}}, "structure": {"cell": {"a": 6.778, "b": 7.702, "c": 11.708, "alpha": 106.85, "beta": 92.27, "gamma": 94.14}, "sites": [["Na", "2i", 0.1278, 0.3237, 0.3518], ["Ca", "2i", 0.2182, 0.7724, 0.9739], ["Mn", "2i", 0.3266, 0.9623, 0.2657], ["Mn", "2i", 0.3783, 0.1961, 0.5608], ["Mn", "2i", 0.437, 0.405, 0.8503], ["H", "2i", 0.0372, 0.0886, 0.4228], ["Si", "2i", 0.0752, 0.5455, 0.171], ["Si", "2i", 0.1447, 0.7339, 0.4422], ["Si", "2i", 0.1923, 0.0048, 0.7768], ["Si", "2i", 0.2856, 0.1969, 0.0505], ["Si", "2i", 0.3771, 0.6571, 0.6465], ["O", "2i", 0.0194, 0.0095, 0.292], ["O", "2i", 0.0608, 0.1799, 0.5076], ["O", "2i", 0.0732, 0.5843, 0.3165], ["O", "2i", 0.1213, 0.3252, 0.1269], ["O", "2i", 0.1408, 0.4562, 0.8876], ["O", "2i", 0.1641, 0.0753, 0.9222], ["O", "2i", 0.2118, 0.6135, 0.5302], ["O", "2i", 0.2523, 0.6788, 0.1475], ["O", "2i", 0.2613, 0.7939, 0.7576], ["O", "2i", 0.3188, 0.8827, 0.4356], ["O", "2i", 0.3394, 0.0449, 0.1114], ["O", "2i", 0.3644, 0.1253, 0.7348], ["O", "2i", 0.4192, 0.4728, 0.6774], ["O", "2i", 0.4306, 0.2324, 0.3843], ["O", "2i", 0.4677, 0.3262, 0.0291]], "relaxed_in": "r²SCAN+U (U = 1.7 eV on Mn)", "starting_structure": "a calculated one from the Materials Project"}, "ground_state": {"method": "r²SCAN+U", "program": "our DFT code", "energy_above_hull_meV_per_atom": 0, "magnetic_order": "antiferromagnetic"}, "notes_on_the_results": {"notes": ["What a shell has below the lowest energy that is counted, as in the 2s bands of N, O and F, is left out, so its count can be short. That limit may run through a band here, so the marks and centres of H 1s may depend on it.", "The rest of the states lies in shells that aren't named, such as most elements' outer s, or in no orbital, as between the atoms. At the conduction-band bottom it is so large that the named shells are a poor description. Most metals' empty p shells aren't projected on, so their neighbours' counts and shares take in part of that weight."]}, "run_times": {"this_property": ["Our DFT code, r²SCAN+U single point with density of states, 2 runs (104 atoms, 3×3×3 k-mesh, 180-point k-mesh for the density of states, spin-polarised): 33 to 37 min each on 16 vCPUs (AMD EPYC).", "Of these, the runs added for the analysis of the shells (methods run: r²SCAN+U) used 8.7 vCPU-hours.", "Of these, the runs added for the analysis of the band edges (methods run: r²SCAN+U) used 9.7 vCPU-hours.", "A calculation may also rest on runs that weren't added for it."]}}